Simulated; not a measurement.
{"formula": "MnZnB", "space_group": "Cmcm", "property": "plasma frequency and Fermi velocity", "method": {"name": "r²SCAN", "program": "The DFT code and BoltzTraP2 26.3.1", "known_error": "In our tests on 28 metals, its plasma frequencies missed the measured ones by 13% in the median and were mostly too high, most of all in the magnets Fe and FeSn, at 1.7 and 2.6 times the measured."}, "notes": ["BoltzTraP2 interpolated the bands from 1150 irreducible k-points. The sums over the Fermi surface are at 300 K, without spin–orbit coupling. The plasma frequency is Drude's, unscreened. All electrons are taken to have one mean free path λ, which isn't calculated. Correlations that make electrons heavier are left out.", "These are the figures of the magnetic order that is given, and can change much with that order.", "The remaining notes are on the crystal's structure and ground state.", "r²SCAN can give a metal moments that are too large, or that the real one lacks, and can choose the wrong order."], "structure": {"cell": {"a": 3.038, "b": 13.952, "c": 2.994}, "sites": [["Mn", "4c", 0, 0.0818, 0.25], ["Zn", "4c", 0, 0.3022, 0.25], ["B", "4c", 0, 0.4663, 0.25]], "relaxed_in": "r²SCAN", "starting_structure": "a calculated one from the Alexandria database"}, "values": {"plasma_frequency_eV": 4.27, "rms_fermi_velocity_1e5_m_per_s": 4.64, "resistivity_times_mean_free_path_1e-16_ohm_m2": 12.9, "lowest_plasma_frequency_eV": 3.02, "highest_plasma_frequency_eV": 5.13, "resistivity_times_mean_free_path_along_best_axis_1e-16_ohm_m2": 9.38, "resistivity_times_mean_free_path_along_worst_axis_1e-16_ohm_m2": 24.5}, "ground_state": {"method": "r²SCAN", "program": "dft", "energy_above_hull_meV_per_atom": 93, "magnetic_order": "antiferromagnetic"}, "notes_on_the_results": {"notes": ["The plasma frequency is 5.13 eV along c, 4.37 along a and 3.02 along b, with a root mean square of 4.27. On their own k-mesh, these sums have 0.34 states per eV and atom at the Fermi level.", "The resistivity times λ is 9.38 × 10⁻¹⁶ Ω m² along c, 11.7 along a and 24.5 along b, with a harmonic mean of 12.9."]}, "run_times": {"this_property": ["r²SCAN single point with band energies, 6 runs (12 atoms, 660 k-points, spin-polarised): from 12 s (bands at 167 k-points) to 28 s (bands at 320 k-points) on 16 vCPUs (AMD EPYC), summing to 2.0 min.", "BoltzTraP2, band interpolation and Boltzmann transport, 3 runs (12 atoms, 8 bands): from 4 s (167 irreducible k-points) to 8 s (1,150 irreducible k-points) on 4 vCPUs (Intel Xeon), summing to 17 s.", "Together these used 34 vCPU-minutes."]}}